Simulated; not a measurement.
{"formula": "Co13Zn3", "space_group": "Amm2", "property": "Bader charges", "method": {"name": "r²SCAN, with Bader's analysis of the density", "program": "our DFT code", "known_error": "In our tests on over 100 crystals, our DFT code's and VASP's mean charges of an element differed by 0.01 e in the median, and by about 0.3 e at most, in perchlorates, where our DFT code's match a calculation with all the electrons."}, "notes": ["A Bader charge is not an oxidation state: in a salt it's usually smaller, and in an alloy it also counts how the atoms share the space.", "Our own script averages the atoms' charges, and gives any maximum of the density on a bond between two like atoms of a non-metal or metalloid to those atoms.", "Electrons between the atoms, as in an electride, count as an atom's unless the density has a maximum there.", "The remaining notes are on the crystal's structure and ground state.", "r²SCAN puts the magnetic metals Cr, Fe and Co too low in energy beside many of their compounds, so one that has been made can seem unstable, most of all where that element is among its competing phases.", "r²SCAN can give a metal moments that are too large, or that the real one lacks, and can choose the wrong order."], "caution": "The crystal's structure or ground state is in some doubt; see the notes after the results.", "structure": {"cell": {"a": 5.68, "b": 8.008, "c": 8.011}, "sites": [["Co", "2a", 0, 0, 0.0183], ["Co", "2a", 0, 0, 0.5], ["Co", "2b", 0.5, 0, 0.5016], ["Co", "4c", 0.2482, 0, 0.2623], ["Co", "4d", 0, 0.2415, 0.2595], ["Co", "4e", 0.5, 0.2403, 0.258], ["Co", "8f", 0.2455, 0.2452, 0.5102], ["Zn", "2b", 0.5, 0, 1.0106], ["Zn", "4c", 0.2461, 0, 0.7565]], "relaxed_in": "r²SCAN", "starting_structure": "a calculated one from the Alexandria database"}, "values": {"mean_charges_e": {"Co": -0.02, "Zn": 0.09}, "mean_basin_volumes_Å3": {"Co": 11.3, "Zn": 11.6}}, "ground_state": {"method": "r²SCAN", "program": "our DFT code", "energy_above_hull_meV_per_atom": 31, "magnetic_order": "ferromagnetic"}, "notes_on_the_results": {"notes": ["The remaining notes are on the crystal's structure and ground state.", "The crystal's relaxation moved far from the starting structure."]}, "run_times": {"this_property": ["Our DFT code, r²SCAN single point with Bader charges (16 atoms, 432 k-points, spin-polarised): 3.3 min on 16 vCPUs (Intel Xeon)."]}}